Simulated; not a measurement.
{"formula": "C2H3CuO2", "space_group": "P2_1/m", "property": "effective masses", "method": {"name": "r²SCAN+rVV10 without spin–orbit coupling or phonons, as the bare bands' conductivity masses, averaged over each edge's carriers at 300 K", "program": "The DFT code and BoltzTraP2 26.3.1"}, "notes": ["A carrier's mass is the harmonic mean over directions.", "The distance to the next band is the least at one k-point, among the states within 0.1 eV of the edge.", "Values are capped at 50 mₑ. A heavier mass is only rough, and the interpolation's noise can make it far too light.", "Coordinates of k are in the reciprocal axes of the conventional cell.", "The remaining notes are on the crystal's structure and ground state.", "r²SCAN binds monovalent Cu in oxides too weakly against divalent Cu and the metal, by about 0.1 eV for each Cu atom in our test against measurement. So it makes Cu₂O unstable against CuO and Cu, though the real one is stable.", "r²SCAN+rVV10 puts Cu's and Ag's filled d levels too high, so such a compound's gap is typically 0.6 to 1.1 eV too narrow, and can close."], "caution": "Some of these results are doubtful; see the notes after them.", "values": {"electron_mass_mₑ": 1.2, "electron_masses_by_direction_mₑ": {"at 16° from [10−1]": 0.83, "at 19° from [101]": 1.3, "along b": 1.7}, "electron_density_of_states_mass_mₑ": 1.2, "effective_density_of_conduction_states_at_300_K_per_cm3": 3.2e+19, "conduction_bottom_at": "Γ", "distance_to_the_next_conduction_band_eV": 0.69, "hole_mass_mₑ": 4.8, "hole_masses_by_direction_mₑ": {"along a": 1.6, "along b": "over 50", "normal to the ab plane": "over 50"}, "hole_density_of_states_mass_mₑ": 16, "effective_density_of_valence_states_at_300_K_per_cm3": 1.6e+21, "valence_top_at": "zone-boundary point k = (0.5, 0, −0.5)", "distance_to_the_next_valence_band_eV": 0.0}, "structure": {"cell": {"a": 5.136, "b": 5.762, "c": 9.839, "beta": 92.63}, "sites": [["Cu", "2e", 0.0875, 0.25, 0.0405], ["Cu", "2e", 0.6618, 0.25, 0.9171], ["H", "2e", 0.4051, 0.25, 0.6259], ["H", "2e", 0.6399, 0.25, 0.4188], ["H", "4f", 0.1264, 0.0977, 0.559], ["H", "4f", 0.3811, 0.0984, 0.3287], ["C", "2e", 0.0741, 0.25, 0.7518], ["C", "2e", 0.1938, 0.25, 0.6161], ["C", "2e", 0.5088, 0.25, 0.3289], ["C", "2e", 0.6546, 0.25, 0.2008], ["O", "2e", 0.2226, 0.25, 0.8585], ["O", "2e", 0.5145, 0.25, 0.0899], ["O", "2e", 0.8277, 0.25, 0.7517], ["O", "2e", 0.9, 0.25, 0.2057]], "relaxed_in": "r²SCAN+rVV10", "starting_structure": "a measured one from the Crystallography Open Database"}, "ground_state": {"method": "r²SCAN+rVV10", "program": "dft", "energy_above_hull_meV_per_atom": 153, "magnetic_order": "none"}, "notes_on_the_results": {"notes": ["Holes, whose edge lies at the zone-boundary point k = (0.5, 0, −0.5): 1.61 mₑ along a, 190 along b and 490 normal to the ab plane, with a harmonic mean of 4.77. Their density-of-states mass, with all bands and valleys, is 15.8 mₑ. At the edge's own wavevector, the next band lies 0.02 eV lower. Among the states within 0.1 eV of the edge, that vertical distance falls to zero.", "The gap of these bands, 1.42 eV, is well under HSE06's with spin–orbit coupling, 2.77, so their edges may be other states than the real ones, or have other shapes.", "The remaining notes are on the crystal's structure and ground state.", "Its volume ends 8% smaller and its cell's b ends 7% shorter than in the measured structure from which it began. The calculation leaves out thermal and zero-point expansion."], "on_the_method": {"known_error": "We have no test on bands as narrow as its holes', whose masses depend strongly on the functional, and whose real carriers often hop as small polarons."}}, "run_times": {"this_property": ["r²SCAN+rVV10 single point with band energies, 6 runs (32 atoms, 36 k-points): from 6 s (bands at 1 k-point) to 19 s (bands at 320 k-points) on 16 vCPUs (AMD EPYC), summing to 89 s.", "BoltzTraP2, band interpolation and Boltzmann transport (32 atoms, 4 bands, 567 irreducible k-points): 4 s on 4 vCPUs (Intel Xeon).", "Together these used 24 vCPU-minutes."]}}